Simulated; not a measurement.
{"formula": "RbZn2(BO3)Cl2", "space_group": "R32", "property": "effective masses", "method": {"name": "r²SCAN without spin–orbit coupling or phonons, as the bare bands' conductivity masses, averaged over each edge's carriers at 300 K", "program": "The DFT code and BoltzTraP2 26.3.1", "known_error": "In our tests against HSE06 with spin–orbit coupling, r²SCAN's mean masses were 8% off for the electrons of 12 semiconductors and 13% off for the holes of nine, which were mostly too light."}, "notes": ["A carrier's mass is the harmonic mean over directions.", "The distance to the next band is the least at one k-point, among the states within 0.1 eV of the edge.", "Values are capped at 50 mₑ. A heavier mass is only rough, and the interpolation's noise can make it far too light.", "Coordinates of k are in the reciprocal axes of the conventional cell.", "The remaining notes are on the crystal's structure and ground state.", "The gap in r²SCAN is typically 20 to 30% too narrow, by our tests."], "structure": {"cell": {"a": 4.972, "c": 27.379}, "sites": [["Rb", "3a", 0, 0, 0], ["Zn", "6c", 0, 0, 0.1926], ["B", "3b", 0, 0, 0.5], ["O", "9e", 0.7236, 0, 0.5], ["Cl", "6c", 0, 0, 0.275]], "relaxed_in": "r²SCAN", "starting_structure": "a calculated one from the Open Quantum Materials Database"}, "values": {"electron_mass_mₑ": 0.51, "electron_masses_by_direction_mₑ": {"in the ab plane": 0.5, "along c": 0.53}, "electron_density_of_states_mass_mₑ": 0.5, "effective_density_of_conduction_states_at_300_K_per_cm3": 8.8e+18, "conduction_bottom_at": "Γ", "distance_to_the_next_conduction_band_eV": 2.43, "hole_mass_mₑ": 2.2, "hole_masses_by_direction_mₑ": {"in the ab plane": 1.5, "along c": "over 50"}, "hole_density_of_states_mass_mₑ": 5.7, "effective_density_of_valence_states_at_300_K_per_cm3": 3.4e+20, "valence_top_at": "near k = (0.33, 0.33, 0.5)", "distance_to_the_next_valence_band_eV": 0.4}, "ground_state": {"method": "r²SCAN", "program": "dft", "energy_above_hull_meV_per_atom": 0, "magnetic_order": "none"}, "notes_on_the_results": {"notes": ["Holes, whose edge lies at a point near k = (0.33, 0.33, 0.5): 1.47 mₑ in the ab plane and 1700 along c, with a harmonic mean of 2.21. Their density-of-states mass, with all bands and valleys, is 5.67 mₑ. At the edge's own wavevector, the next band lies 0.57 eV lower. Among the states within 0.1 eV of the edge, that vertical distance falls to about 0.40 eV."]}, "run_times": {"this_property": ["r²SCAN single point with band energies, 2 runs (9 atoms, 49 k-points): 5 s (bands at 1 k-point) and 10 s (bands at 42 k-points) on 4 vCPUs (AMD EPYC).", "r²SCAN single point with band energies, 4 runs (9 atoms, 49 k-points): from 9 s (bands at 320 k-points) to 12 s (bands at 226 k-points) on 16 vCPUs (AMD EPYC), summing to 44 s.", "BoltzTraP2, band interpolation and Boltzmann transport (9 atoms, 3 bands, 401 irreducible k-points): 6 s on 4 vCPUs (Intel Xeon).", "Together these used 13 vCPU-minutes."]}}